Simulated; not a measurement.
{"formula": "EuLu2F8", "space_group": "C2/m", "property": "magnetic ground state among collinear orders", "method": {"name": "r²SCAN", "program": "dft", "known_error": "On compounds whose moments are Eu's in our tests, it told rightly whether a magnet has a net moment or is an antiferromagnet in 40 of 65, gave a net moment to 25 of the 51 antiferromagnets, and gave moments to all 6 that have no magnetic order. Its competing phases and elements may have used any of our builds. Put on one zero, their energies agreed within 0.13 meV per atom in nine of ten, but about one magnetic run in fifty ended in another state."}, "notes": ["The moments are spins alone, and a site's is that within a sphere whose radius is about 0.4 of its atom's shortest bond.", "r²SCAN can make the volume of a compound of divalent Eu 5% too small.", "r²SCAN puts europium's filled 4f states too high, so the real gap may be much wider than r²SCAN's."], "caution": "Some of these results are doubtful; see the notes after them.", "values": {"magnetic_order": "ferromagnetic", "kind_of_order_is_decided_in_this_method": false, "net_moment_μB_per_formula_unit": 7.0, "magnetisation_T": 0.58, "site_moments_μB": {"Eu": 6.82}, "list_of_orders": [{"order": "parallel spins", "energy_meV_per_magnetic_atom": 0}, {"order": "spins opposed in none of the Eu–Eu pairs at 4.15 Å and half at 6.10 Å", "energy_meV_per_magnetic_atom": 0.0}, {"order": "spins opposed in none of the Eu–Eu pairs at 4.15 Å and all at 6.10 Å", "energy_meV_per_magnetic_atom": 0.0}, {"order": "spins opposed in all of the Eu–Eu pairs at 4.15 Å and none at 6.10 Å", "energy_meV_per_magnetic_atom": 0.6}]}, "structure": {"cell": {"a": 6.8, "b": 10.117, "c": 4.153, "beta": 101.19}, "sites": [["Eu", "2a", 0, 0, 0], ["Lu", "4h", 0, 0.3225, 0.5], ["F", "4g", 0, 0.2518, 0], ["F", "4i", 0.3841, 0, 0.2111], ["F", "8j", 0.1888, 0.1365, 0.5708]], "relaxed_in": "r²SCAN", "starting_structure": "a calculated one from the Alexandria database"}, "ground_state": {"method": "r²SCAN", "program": "dft", "energy_above_hull_meV_per_atom": 6}, "notes_on_the_results": {"notes": ["By their coarse meshes of k-points, the list's energies can be several meV off.", "The lowest orders that were compared lie within 1 meV per magnetic atom of each other, so in this method the crystal would order only below about 10 K, if at all, unless other pairs of spins couple more strongly.", "The magnetic order is undecided, since the lowest states are too close to rank with confidence. One of them has opposed spins and no net moment, and the values are for another.", "This is the lowest state found from six collinear starts. The list's distances and energies, per Eu, are from rougher runs with fewer k-points, on the structure relaxed from parallel spins. With the full k-points, and relaxed only where that promised a gain, the best other state lies within 0.1 meV per Eu of it. The gap depends on the order: in r²SCAN and on the same k-points, another state, with opposed spins and no net moment, has a gap that is 0.08 eV wider. The list leaves out further states, from +0.6 up."]}}